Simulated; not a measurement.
{"formula": "C4H16Cl4CuN2O2", "space_group": "C2/c", "property": "band gap", "method": {"name": "HSE06, without phonons or spin–orbit coupling", "program": "dft", "known_error": "In our tests on nine magnetic oxides of copper, HSE06's gap was always wider than the measured one, by 1.4 eV on average."}, "notes": ["The least direct gap is taken within one spin.", "HSE06's band edges were sought on its k-mesh, at points where the ground state's bands lie at or near their edges, and where its own levels pointed to a narrower gap. So a place that symmetry doesn't fix is usually taken from those bands, and is only rough.", "Excitations within a partly filled d shell can absorb light far below this gap.", "Coordinates of k are in the reciprocal axes of the conventional cell.", "The remaining notes are on the crystal's structure and ground state.", "r²SCAN binds monovalent Cu in halides too weakly against divalent Cu and the metal, by 0.3 to 0.5 eV for each Cu atom in our tests against measurement. So it makes the real CuCl, CuBr and CuI unstable, and halides with less Cu too stable.", "r²SCAN+rVV10 can choose the wrong magnetic order, or give one to a crystal that really has none."], "caution": "The crystal's structure or ground state is in some doubt; see the notes after the results.", "structure": {"cell": {"a": 10.463, "b": 7.062, "c": 16.494, "beta": 103.96}, "sites": [["N", "8f", 0.2449, 0.2498, 0.0857], ["H", "8f", 0.0378, 0.0906, 0.6532], ["H", "8f", 0.0778, 0.2996, 0.6739], ["H", "8f", 0.1011, 0.4131, 0.0058], ["H", "8f", 0.1113, 0.0688, 0.0078], ["H", "8f", 0.1546, 0.2444, 0.8847], ["H", "8f", 0.1928, 0.2484, 0.1311], ["H", "8f", 0.2292, 0.4543, 0.5725], ["H", "8f", 0.2473, 0.0468, 0.5755], ["Cu", "4e", 0, 0.3467, 0.25], ["C", "8f", 0.2069, 0.4214, 0.0326], ["C", "8f", 0.2172, 0.0741, 0.0344], ["O", "8f", 0.0148, 0.2197, 0.6356], ["Cl", "8f", 0.0412, 0.2323, 0.3801], ["Cl", "8f", 0.1988, 0.473, 0.251]], "relaxed_in": "r²SCAN+rVV10", "starting_structure": "a measured one from the Crystallography Open Database"}, "values": {"band_gap_eV": 2.87, "gap_type": "between opposite spins", "valence_top_at": "Γ", "conduction_bottom_at": "near k = (0, 0.4, 0)", "least_direct_gap_eV": 3.15, "least_direct_gap_at": "Γ", "sizes_of_the_largest_moments_within_atomic_spheres_μB": {"Cu": 0.67}}, "ground_state": {"method": "r²SCAN+rVV10", "program": "dft", "energy_above_hull_meV_per_atom": 87, "band_gap_eV": 1.22, "magnetic_order": "ferromagnetic", "kind_of_order_is_decided_in_this_method": false}, "notes_on_the_results": {"notes": ["The valence top is in the majority spin, and the conduction bottom in the other.", "The remaining notes are on the crystal's structure and ground state.", "Its volume ends 6% smaller than in the measured structure from which it began. The calculation leaves out thermal and zero-point expansion.", "The magnetic order is undecided, since the lowest states are too close to rank with confidence."]}, "run_times": {"this_property": ["HSE06 single point with band energies (58 atoms, 15 k-points, bands at 5 k-points, spin-polarised): 2.8 min on 16 vCPUs (Intel Xeon)."]}}